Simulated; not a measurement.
{"formula": "Ca2MgMoO6", "space_group": "C2/m", "property": "refractive index and optical absorption", "method": {"name": "r²SCAN by independent particles, moved to HSE06's gap, without excitons, local fields, phonons or spin–orbit coupling", "program": "dft", "known_error": "In our tests on 54 crystals with direct gaps over 1.2 eV, it missed the refractive index measured below the gap by 3% on average, while Abbe numbers were about a quarter too high, and absorption near the edge was often only half the measured."}, "notes": ["The onsets share the error of HSE06's gap. In our tests on 25 oxides of early transition metals to which it gave 2 to 4 eV, HSE06 missed the measured gap, mostly an edge of absorption, by 0.4 eV on average, and was usually too wide.", "Coordinates of k are in the reciprocal axes of the conventional cell.", "The remaining notes are on the crystal's structure and ground state.", "The gap in r²SCAN is typically 20 to 30% too narrow, by our tests."], "values": {"refractive_index_at_long_wavelengths": 2.17, "electronic_permittivity": 4.72, "refractive_index_at_589_nm": 2.27, "refractive_index_at_589_nm_by_polarisation": {"along b": 2.26, "at 3° from c": 2.26, "nearly perpendicular to the bc plane": 2.29}, "birefringence_at_long_wavelengths": 0.028, "birefringence_at_589_nm": 0.033, "abbe_number": 16, "onset_of_direct_absorption_at_1_per_μm_eV": 4.02, "onset_above_band_gap_eV": 0.31, "onset_of_direct_absorption_at_10_per_μm_eV": 4.21, "direct_absorption_at_589_nm_per_μm": 0, "efficiency_of_an_ideal_solar_cell_0.5_μm_thick_by_direct_absorption_percent": 0.1}, "structure": {"cell": {"a": 9.425, "b": 5.474, "c": 5.479, "beta": 125.19}, "sites": [["Ca", "4i", 0.2498, 0, 0.7332], ["Mg", "2a", 0, 0, 0], ["Mo", "2d", 0, 0.5, 0.5], ["O", "4i", 0.2617, 0, 0.1668], ["O", "8j", 0.052, 0.2561, 0.312]], "relaxed_in": "r²SCAN", "starting_structure": "a calculated one from the Alexandria database"}, "ground_state": {"method": "r²SCAN", "program": "dft", "energy_above_hull_meV_per_atom": 20, "magnetic_order": "none"}, "notes_on_the_results": {"notes": ["Every transition is moved up by 0.99 eV, which makes the least direct gap 3.71 eV, as in HSE06. That is also its band gap.", "The transition across r²SCAN's least direct gap, at the zone-boundary point k = (1, 0, 0), is forbidden or nearly so: its Kane energy 2|p|²/m is under 0.01 eV. The first transition at that point whose mean Kane energy is 1 eV or more lies 0.57 eV higher.", "Direct absorption that is under 1 per μm, but can still matter in a thick piece, begins at the least direct gap of 3.71 eV.", "Some polarisation reaches 1 per μm at 3.98 eV, and at 4.14 eV all of them do, a spread of 0.15 eV. The first polarisation lies along b and the last at 61° from a, 90° apart.", "Up to 11 eV, the mean ε₂, smoothed by 0.1 eV, has peaks of 10 at 4.7 eV and 7.0 at 9.8 eV.", "The remaining notes are on the crystal's structure and ground state.", "Another structure of this formula, one from Alexandria in space group P2_1/c, lies 20 meV per atom below the crystal."]}, "run_times": {"this_property": ["HSE06 single point with band energies (10 atoms, 75 k-points, bands at 10 k-points): 15 s on 16 vCPUs (AMD EPYC).", "r²SCAN single point with independent-particle optics (10 atoms, 5×5×5 k-mesh, 83 bands, k·p interpolation between the k-points): 44 s on 4 vCPUs (AMD EPYC).", "r²SCAN single point with independent-particle optics (10 atoms, 5×5×5 k-mesh, 1 k-point for the optics, 31 empty bands): 12 s on 4 vCPUs (AMD EPYC).", "Together these used 7.7 vCPU-minutes."]}}